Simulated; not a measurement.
{"series": "NH₃ splitting across B–N in amorphous films", "what_changes": "the film", "about": "These values are gathered from the members' own records, and the series may have further members that aren't given here. A pair of members is compared in the methods that have both. The methods disagree on it if two put it in opposite orders, each by more than any stated margin, and it's otherwise too close to tell if one is within that margin. Signs are counted likewise. A percentage is null where the mean size is within the margin. Agreement between methods doesn't show that they're right.", "quantities": [{"quantity": "the lowest energy of reaction, in eV", "methods_and_checks": ["Plane-wave PAW DFT in VASP 6.6.1, at Γ, in periodic amorphous cells with no surface, which a learned potential quenched or annealed and DFT relaxed. The learned potential PET-MAD searched the bonds, and r²SCAN+rVV10 repeated a few. The other methods are single points at its structures. A molecule H–Y splits across a bond M–X, to give M–Y and X–H. It reacts, with no second one to help it, and energies have no zero-point term. A top is a path's highest saddle, and its barrier counts from the lowest minimum found before it, inside the film. A lowest value is among the few bonds that DFT repeated, and a typical one is a mean over about three near the potential's median. Energies over the free gas include the strain of making room in a cell of fixed volume, which a surface would spare, and which can outweigh the bonds' own energies in a dense film or for a large molecule. At a metal, Y usually ends among several cations, of which M is only one and needn't be the nearest, so a film's different bonds can give much the same products. In a silicate X may have no second Si, so that the reaction there cuts no bridge between two Si. These reactions missed our thin check against measurements: the lowest energies of reaction were about 1.1 eV (530%) too low, the measured ones lay between our lowest and typical ones, and one of three orders was wrong. In small molecules all four functionals put such tops about 0.2 eV (15%) under CCSD(T)'s, so their agreement doesn't bound the error. A typical value is also unsure by about 0.2 eV (11 to 27%), from the choice of bonds. In films with a metal, a harder search moved values by up to 0.4 eV (about half their size), and a large molecule's typical ones by far more."], "members": [{"member": "amorphous SiBCN with 8% H", "r²SCAN+rVV10": -2.26, "r²SCAN": -1.96, "rev-vdW-DF2": -2.18, "PBE0-D3(BJ)": -2.25}, {"member": "amorphous sp²-bonded BN", "r²SCAN+rVV10": -2.81, "r²SCAN": -2.52, "rev-vdW-DF2": -2.63, "PBE0-D3(BJ)": -2.88}], "agreement": {"margin": 0.1, "all methods": {"on_each_member's_sign": {"agree": 2, "disagree": 0}, "on_each_pair's_order": {"agree": 1, "disagree": 0}}, "r²SCAN against r²SCAN+rVV10": {"on_each_member's_sign": {"agree": 2, "disagree": 0}, "on_each_pair's_order": {"agree": 1, "disagree": 0}, "mean_difference": 0.295, "mean_absolute_difference_as_percent_of_the_mean_size": 11.6, "mean_absolute_difference_in_changes_between_members_as_percent_of_their_mean_size": 1.8}, "rev-vdW-DF2 against r²SCAN+rVV10": {"on_each_member's_sign": {"agree": 2, "disagree": 0}, "on_each_pair's_order": {"agree": 1, "disagree": 0}, "mean_difference": 0.13, "mean_absolute_difference_as_percent_of_the_mean_size": 5.1, "mean_absolute_difference_in_changes_between_members_as_percent_of_their_mean_size": 18.2}, "PBE0-D3(BJ) against r²SCAN+rVV10": {"on_each_member's_sign": {"agree": 2, "disagree": 0}, "on_each_pair's_order": {"agree": 1, "disagree": 0}, "mean_difference": -0.03, "mean_absolute_difference_as_percent_of_the_mean_size": 1.6, "mean_absolute_difference_in_changes_between_members_as_percent_of_their_mean_size": 14.5}}}, {"quantity": "a typical top over the free gas, in eV", "methods_and_checks": ["Plane-wave PAW DFT in VASP 6.6.1, at Γ, in periodic amorphous cells with no surface, which a learned potential quenched or annealed and DFT relaxed. The learned potential PET-MAD searched the bonds, and r²SCAN+rVV10 repeated a few. The other methods are single points at its structures. A molecule H–Y splits across a bond M–X, to give M–Y and X–H. It reacts, with no second one to help it, and energies have no zero-point term. A top is a path's highest saddle, and its barrier counts from the lowest minimum found before it, inside the film. A lowest value is among the few bonds that DFT repeated, and a typical one is a mean over about three near the potential's median. Energies over the free gas include the strain of making room in a cell of fixed volume, which a surface would spare, and which can outweigh the bonds' own energies in a dense film or for a large molecule. At a metal, Y usually ends among several cations, of which M is only one and needn't be the nearest, so a film's different bonds can give much the same products. In a silicate X may have no second Si, so that the reaction there cuts no bridge between two Si. These reactions missed our thin check against measurements: the lowest energies of reaction were about 1.1 eV (530%) too low, the measured ones lay between our lowest and typical ones, and one of three orders was wrong. In small molecules all four functionals put such tops about 0.2 eV (15%) under CCSD(T)'s, so their agreement doesn't bound the error. A typical value is also unsure by about 0.2 eV (11 to 27%), from the choice of bonds. In films with a metal, a harder search moved values by up to 0.4 eV (about half their size), and a large molecule's typical ones by far more."], "members": [{"member": "amorphous SiBCN with 8% H", "note": "It's over 3 bonds. M and X stay bonded at 2 of them.", "r²SCAN+rVV10": 1.64, "r²SCAN": 1.95, "rev-vdW-DF2": 1.68, "PBE0-D3(BJ)": 1.5}, {"member": "amorphous sp²-bonded BN", "note": "It's over 3 bonds. M and X stay bonded at 1 of them.", "r²SCAN+rVV10": 1.78, "r²SCAN": 2.08, "rev-vdW-DF2": 1.69, "PBE0-D3(BJ)": 1.69}], "agreement": {"margin": 0.1, "all methods": {"on_each_member's_sign": {"agree": 2, "disagree": 0}, "on_each_pair's_order": {"agree": 0, "disagree": 0, "too_close_to_tell": 1}}, "r²SCAN against r²SCAN+rVV10": {"on_each_member's_sign": {"agree": 2, "disagree": 0}, "on_each_pair's_order": {"agree": 1, "disagree": 0}, "mean_difference": 0.305, "mean_absolute_difference_as_percent_of_the_mean_size": 17.8, "mean_absolute_difference_in_changes_between_members_as_percent_of_their_mean_size": 7.1}, "rev-vdW-DF2 against r²SCAN+rVV10": {"on_each_member's_sign": {"agree": 2, "disagree": 0}, "on_each_pair's_order": {"agree": 0, "disagree": 0, "too_close_to_tell": 1}, "mean_difference": -0.025, "mean_absolute_difference_as_percent_of_the_mean_size": 3.8, "mean_absolute_difference_in_changes_between_members_as_percent_of_their_mean_size": 92.9}, "PBE0-D3(BJ) against r²SCAN+rVV10": {"on_each_member's_sign": {"agree": 2, "disagree": 0}, "on_each_pair's_order": {"agree": 1, "disagree": 0}, "mean_difference": -0.115, "mean_absolute_difference_as_percent_of_the_mean_size": 6.7, "mean_absolute_difference_in_changes_between_members_as_percent_of_their_mean_size": 35.7}}}, {"quantity": "a typical barrier, in eV", "methods_and_checks": ["Plane-wave PAW DFT in VASP 6.6.1, at Γ, in periodic amorphous cells with no surface, which a learned potential quenched or annealed and DFT relaxed. The learned potential PET-MAD searched the bonds, and r²SCAN+rVV10 repeated a few. The other methods are single points at its structures. A molecule H–Y splits across a bond M–X, to give M–Y and X–H. It reacts, with no second one to help it, and energies have no zero-point term. A top is a path's highest saddle, and its barrier counts from the lowest minimum found before it, inside the film. A lowest value is among the few bonds that DFT repeated, and a typical one is a mean over about three near the potential's median. Energies over the free gas include the strain of making room in a cell of fixed volume, which a surface would spare, and which can outweigh the bonds' own energies in a dense film or for a large molecule. At a metal, Y usually ends among several cations, of which M is only one and needn't be the nearest, so a film's different bonds can give much the same products. In a silicate X may have no second Si, so that the reaction there cuts no bridge between two Si. These reactions missed our thin check against measurements: the lowest energies of reaction were about 1.1 eV (530%) too low, the measured ones lay between our lowest and typical ones, and one of three orders was wrong. In small molecules all four functionals put such tops about 0.2 eV (15%) under CCSD(T)'s, so their agreement doesn't bound the error. A typical value is also unsure by about 0.2 eV (11 to 27%), from the choice of bonds. In films with a metal, a harder search moved values by up to 0.4 eV (about half their size), and a large molecule's typical ones by far more."], "members": [{"member": "amorphous SiBCN with 8% H", "note": "It's over 3 bonds. M and X stay bonded at 2 of them.", "r²SCAN+rVV10": 2.3, "r²SCAN": 2.3, "rev-vdW-DF2": 2.28, "PBE0-D3(BJ)": 2.32}, {"member": "amorphous sp²-bonded BN", "note": "It's over 3 bonds. M and X stay bonded at 1 of them.", "r²SCAN+rVV10": 2.23, "r²SCAN": 2.22, "rev-vdW-DF2": 2.12, "PBE0-D3(BJ)": 2.16}], "agreement": {"margin": 0.1, "all methods": {"on_each_member's_sign": {"agree": 2, "disagree": 0}, "on_each_pair's_order": {"agree": 0, "disagree": 0, "too_close_to_tell": 1}}, "r²SCAN against r²SCAN+rVV10": {"on_each_member's_sign": {"agree": 2, "disagree": 0}, "on_each_pair's_order": {"agree": 0, "disagree": 0, "too_close_to_tell": 1}, "mean_difference": -0.005, "mean_absolute_difference_as_percent_of_the_mean_size": 0.2, "mean_absolute_difference_in_changes_between_members_as_percent_of_their_mean_size": null}, "rev-vdW-DF2 against r²SCAN+rVV10": {"on_each_member's_sign": {"agree": 2, "disagree": 0}, "on_each_pair's_order": {"agree": 0, "disagree": 0, "too_close_to_tell": 1}, "mean_difference": -0.065, "mean_absolute_difference_as_percent_of_the_mean_size": 2.9, "mean_absolute_difference_in_changes_between_members_as_percent_of_their_mean_size": null}, "PBE0-D3(BJ) against r²SCAN+rVV10": {"on_each_member's_sign": {"agree": 2, "disagree": 0}, "on_each_pair's_order": {"agree": 0, "disagree": 0, "too_close_to_tell": 1}, "mean_difference": -0.025, "mean_absolute_difference_as_percent_of_the_mean_size": 2.0, "mean_absolute_difference_in_changes_between_members_as_percent_of_their_mean_size": null}}}, {"quantity": "a typical energy of reaction, in eV", "methods_and_checks": ["Plane-wave PAW DFT in VASP 6.6.1, at Γ, in periodic amorphous cells with no surface, which a learned potential quenched or annealed and DFT relaxed. The learned potential PET-MAD searched the bonds, and r²SCAN+rVV10 repeated a few. The other methods are single points at its structures. A molecule H–Y splits across a bond M–X, to give M–Y and X–H. It reacts, with no second one to help it, and energies have no zero-point term. A top is a path's highest saddle, and its barrier counts from the lowest minimum found before it, inside the film. A lowest value is among the few bonds that DFT repeated, and a typical one is a mean over about three near the potential's median. Energies over the free gas include the strain of making room in a cell of fixed volume, which a surface would spare, and which can outweigh the bonds' own energies in a dense film or for a large molecule. At a metal, Y usually ends among several cations, of which M is only one and needn't be the nearest, so a film's different bonds can give much the same products. In a silicate X may have no second Si, so that the reaction there cuts no bridge between two Si. These reactions missed our thin check against measurements: the lowest energies of reaction were about 1.1 eV (530%) too low, the measured ones lay between our lowest and typical ones, and one of three orders was wrong. In small molecules all four functionals put such tops about 0.2 eV (15%) under CCSD(T)'s, so their agreement doesn't bound the error. A typical value is also unsure by about 0.2 eV (11 to 27%), from the choice of bonds. In films with a metal, a harder search moved values by up to 0.4 eV (about half their size), and a large molecule's typical ones by far more."], "members": [{"member": "amorphous SiBCN with 8% H", "note": "It's over 3 bonds. M and X stay bonded at 2 of them.", "r²SCAN+rVV10": 0.07, "r²SCAN": 0.38, "rev-vdW-DF2": 0.12, "PBE0-D3(BJ)": -0.13}, {"member": "amorphous sp²-bonded BN", "note": "It's over 3 bonds. M and X stay bonded at 1 of them.", "r²SCAN+rVV10": 0.0, "r²SCAN": 0.31, "rev-vdW-DF2": -0.06, "PBE0-D3(BJ)": -0.1}], "agreement": {"margin": 0.1, "all methods": {"on_each_member's_sign": {"agree": 0, "disagree": 1, "too_close_to_tell": 1}, "on_each_pair's_order": {"agree": 0, "disagree": 0, "too_close_to_tell": 1}}, "r²SCAN against r²SCAN+rVV10": {"on_each_member's_sign": {"agree": 0, "disagree": 0, "too_close_to_tell": 2}, "on_each_pair's_order": {"agree": 0, "disagree": 0, "too_close_to_tell": 1}, "mean_difference": 0.31, "mean_absolute_difference_as_percent_of_the_mean_size": null, "mean_absolute_difference_in_changes_between_members_as_percent_of_their_mean_size": null}, "rev-vdW-DF2 against r²SCAN+rVV10": {"on_each_member's_sign": {"agree": 0, "disagree": 0, "too_close_to_tell": 2}, "on_each_pair's_order": {"agree": 0, "disagree": 0, "too_close_to_tell": 1}, "mean_difference": -0.005, "mean_absolute_difference_as_percent_of_the_mean_size": null, "mean_absolute_difference_in_changes_between_members_as_percent_of_their_mean_size": null}, "PBE0-D3(BJ) against r²SCAN+rVV10": {"on_each_member's_sign": {"agree": 0, "disagree": 0, "too_close_to_tell": 2}, "on_each_pair's_order": {"agree": 0, "disagree": 0, "too_close_to_tell": 1}, "mean_difference": -0.15, "mean_absolute_difference_as_percent_of_the_mean_size": null, "mean_absolute_difference_in_changes_between_members_as_percent_of_their_mean_size": null}}}]}